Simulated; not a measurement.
{"material": "amorphous SrTiO₃", "defect": "S in place of O", "method": "These results are calculated by density functional theory, in the hybrid HSE06 unless a key names another functional. The film is modelled by 6 periodic cells, with no surface, which were chosen from 8 for a low energy and a wide gap. First the learned potential PET-MAD-S 1.6 quenched them from the melt at about 60 K/ps, with springs to keep hot anions from pairing. r²SCAN then aged each by keeping whichever of over 100 local disturbances lowered it, and r²SCAN+rVV10 relaxed it to zero stress. Plain r²SCAN then relaxed its atoms once more. Each site is a random O atom of a cell. The film only relaxes about the defect, and isn't melted or annealed with it, so an impurity that was there during growth may be bonded otherwise. Our plane-wave PAW DFT code relaxed each charge at fixed volume and spin, first in r²SCAN (500 eV) from distorted starts and from the neighbouring charges' structures, and then in HSE06 (450 eV) from the best of those, at Γ. Spin–orbit coupling and zero-point motion are left out. Charged cells have Kumagai and Oba's correction, and vertical levels that of Gake et al., both in our own code, with the film's dielectric constants from perturbation theory in r²SCAN, at Γ in one to three of its cells.", "known_error": "In our tests, mostly on vacancies, H and main-group guests in oxides and nitrides, a site's thermodynamic level in HSE06 moved by 0.05 eV in VASP at the same structures (root mean square), by 0.2 in a cell four times as large, and by 0.2 with 60% more starts, which moved a mean of six sites by 0.1. Most hardly moved, and a few by 1 eV or more. Those starts moved HSE06's vertical levels by 0.4 eV, and formation energies in both HSE06 and r²SCAN by 0.2, apart from two sites in Si₃N₄. Where we compared them, HSE06's gaps of such cells lay from about 1.5 eV under measured ones (SiO₂ and AlN) to about 1 over (Nb₂O₅), so whether a level near an edge is in a real film's gap isn't settled.", "check_against_measurements": "In HSE06, eleven vertical levels in amorphous oxides were 0.9 eV from measured absorption, photoemission and detrapping energies (root mean square), which misses our bar of 0.6, though an absorption also has the attraction that these leave out. The error in a change was 1.2 eV, against 2.1 for predicting none. HSE06's thermodynamic levels in two silicate glasses failed against redox potentials in melts: under 80% of pairs were in order, and changes were worse than predicting none. A melt compensates each charge and these cells don't, and the errors follow the defect's charge, by about 1 eV for each unit.", "definitions": "A level is the Fermi level at which two relaxed charges are equal in energy, whatever barrier lies between them. A vertical level keeps the atoms of its first charge, and has no attraction between electron and hole. Each method's edges are its own highest filled and lowest empty levels of the same cell with nothing added. They can be tail states, and they and the film's own traps can lie on the miscoordinated atoms that a fast quench leaves. U is the level at which a charge gains an electron less that at which it loses one. It is given only at sites where every carrier is on or beside the defect, so its mean needn't be the difference of the mean levels. A carrier counts as spread if under about half of it lies in a sphere of 15 atoms' volume. So small a cell can't hold a shallow, hydrogen-like state. A state with no unpaired electron is spin-restricted. Each method has its own state of each charge, which is the lowest that it found, except that one with a spread carrier has to be 0.7 eV lower to count, and one with a carrier trapped elsewhere 0.5 eV. Charges that weren't tried can be lower, as the film itself can trap further carriers. A bond is any contact within 0.45 Å of the covalent radii's sum that no third atom bridges at over 80°. Formation energies have the Fermi level at the method's own valence edge, and exchange atoms with orthorhombic S₈ and O₂ molecules. They leave out what the glass itself gained, where undoing the defect shows a gain. An atom's spin or share is that in its Voronoi cell.", "charges_tried": ["+2", "+1", "0", "−1"], "site": "3 of 6", "place_angstrom": [2.42, 8.28, 0.55], "bonds_of_the_O_that_was_there_in_r2scan": "Ti at 1.76, Sr at 2.56, Sr at 2.56, Sr at 2.56 Å", "the_host_cells_atoms_by_number_of_bonds_in_r2scan": {"O": {"3": 5, "4": 50, "5": 7, "6": 1}, "Sr": {"6": 7, "7": 8, "8": 5, "9": 1}, "Ti": {"4": 3, "5": 11, "6": 7}}, "structure_before_relaxing_made_from_the_r2scan_host": {"lattice_angstrom": [[11.276, 0.061, 0.362], [0.058, 11.04, -0.125], [0.376, -0.13, 12.025]], "positions_angstrom": {"O1": [2.14, 9.88, 2.9], "O2": [3.63, 4.56, 11.23], "O3": [3.22, 4.97, 8.41], "O4": [2.1, 11.0, 0.43], "O5": [11.29, 9.67, 11.74], "O6": [5.73, 1.64, 10.66], "O7": [7.1, 1.14, 0.83], "O8": [6.98, 6.11, 3.68], "O9": [2.59, 9.4, 5.46], "O10": [4.28, 10.55, 9.58], "O11": [4.63, 5.08, 3.17], "O12": [5.54, 3.71, 0.81], "O13": [1.53, 6.75, 10.02], "O14": [5.35, 9.68, 12.7], "O15": [8.97, 7.04, 8.96], "O16": [0.37, 9.31, 8.55], "O17": [8.07, 4.92, 1.52], "O18": [10.39, 0.98, 8.86], "O19": [9.94, 7.05, 2.75], "O20": [-0.15, 11.78, 5.2], "O21": [0.63, 2.52, 0.6], "O22": [6.67, 8.73, 8.62], "O23": [0.37, 2.01, 3.26], "O24": [10.29, 5.78, 11.93], "O25": [4.2, 2.72, 5.02], "O26": [6.93, 2.51, 6.36], "O27": [7.71, 4.92, 7.4], "O28": [10.54, 0.25, 1.98], "O29": [6.43, 3.23, 3.22], "O30": [10.13, 1.13, 11.49], "O31": [0.64, 5.27, 1.4], "O32": [10.93, 3.56, 9.68], "O33": [10.04, 6.41, 5.45], "O34": [6.11, 11.62, 7.82], "O35": [1.06, 6.45, 7.1], "O36": [7.2, 9.19, 2.48], "O37": [3.29, 2.39, 9.82], "O38": [5.06, 2.98, 8.04], "O39": [6.09, 7.84, 5.69], "O40": [0.86, 4.46, 4.18], "O41": [3.58, 0.94, 7.33], "O42": [8.44, 3.21, 11.34], "O43": [5.76, 6.49, 1.13], "O44": [10.09, 4.33, 3.09], "O45": [8.73, 1.11, 3.95], "O46": [5.36, 5.22, 5.94], "O47": [4.18, 8.35, 2.67], "O48": [6.08, 4.64, 9.6], "O49": [1.18, 0.4, 10.26], "O50": [10.3, 9.67, 4.11], "O51": [8.26, 2.51, 8.84], "O52": [4.23, 1.44, 2.59], "O53": [9.02, 9.31, 6.89], "O54": [5.28, 0.24, 5.3], "O55": [1.52, 2.73, 6.12], "O56": [1.11, 7.37, 3.73], "O57": [2.7, 3.57, 2.29], "O58": [9.91, 3.28, 6.23], "O59": [3.58, 7.83, 8.31], "O60": [3.52, 6.88, 4.87], "O61": [9.04, 9.82, 9.95], "O62": [7.53, 8.25, 11.92], "Sr63": [7.97, 4.18, 5.0], "Sr64": [3.69, 2.02, 12.33], "Sr65": [10.15, 5.21, 7.72], "Sr66": [8.67, 10.24, 0.58], "Sr67": [9.08, 2.47, 1.73], "Sr68": [6.44, 10.2, 10.55], "Sr69": [2.88, 4.71, 5.82], "Sr70": [5.87, 6.55, 7.92], "Sr71": [1.45, 1.84, 8.29], "Sr72": [8.78, 0.91, 6.92], "Sr73": [6.44, 11.49, 3.05], "Sr74": [0.22, 8.78, 1.76], "Sr75": [10.63, 7.65, 10.56], "Sr76": [1.16, 4.5, 11.0], "Sr77": [7.72, 5.71, 11.25], "Sr78": [2.66, 0.68, 4.68], "Sr79": [0.17, 8.72, 6.07], "Sr80": [8.3, 8.18, 4.55], "Sr81": [3.26, 5.99, 1.32], "Sr82": [2.47, 9.2, 10.27], "Sr83": [4.75, 9.56, 6.96], "Ti84": [6.33, 5.07, 2.27], "Ti85": [11.11, 6.03, 4.12], "Ti86": [11.38, 2.72, 5.44], "Ti87": [0.38, 0.63, 0.08], "Ti88": [5.36, 6.47, 4.74], "Ti89": [2.29, 6.6, 8.41], "Ti90": [4.55, 3.09, 3.28], "Ti91": [6.87, 2.4, 11.86], "Ti92": [0.91, 3.57, 2.28], "Ti93": [6.06, 8.39, 1.34], "Ti94": [9.81, 5.61, 1.68], "Ti95": [2.75, 8.32, 4.05], "Ti96": [10.36, 0.39, 3.93], "Ti97": [4.26, 4.02, 9.63], "Ti98": [9.67, 2.36, 10.08], "Ti99": [4.56, 1.1, 8.98], "Ti100": [6.92, 3.5, 8.09], "Ti101": [8.45, 8.73, 8.5], "Ti102": [3.23, 9.59, 1.41], "Ti103": [5.26, 1.64, 6.4], "Ti104": [10.87, 10.64, 9.9], "S105": [2.42, 8.28, 0.55]}}, "gap_in_hse06_ev": 4.63, "gap_in_r2scan_ev": 3.29, "levels": [{"charges": "+2/+1", "above_valence_edge_in_hse06_ev": 2.4, "below_conduction_edge_in_hse06_ev": 2.23, "above_valence_edge_in_r2scan_ev": 1.39}, {"charges": "+1/0", "above_valence_edge_in_hse06_ev": 1.66, "below_conduction_edge_in_hse06_ev": 2.97, "above_valence_edge_in_r2scan_ev": 0.93}, {"charges": "0/−1", "above_valence_edge_in_hse06_ev": 3.95, "below_conduction_edge_in_hse06_ev": 0.68, "above_valence_edge_in_r2scan_ev": 3.04, "notes_on_hse06": ["Here the spin changes on the atoms beside the S, and hardly on the S itself."]}, {"charges": "+2/0", "above_valence_edge_in_hse06_ev": 2.03, "below_conduction_edge_in_hse06_ev": 2.6, "above_valence_edge_in_r2scan_ev": 1.16}], "vertical_levels": [{"from_charge": "+1", "to_charge": "+2", "above_valence_edge_in_hse06_ev": -0.22, "below_conduction_edge_in_hse06_ev": 4.85, "notes_on_hse06": ["Here it lies within the valence band."]}, {"from_charge": "+1", "to_charge": "0", "above_valence_edge_in_hse06_ev": 3.19, "below_conduction_edge_in_hse06_ev": 1.44}, {"from_charge": "0", "to_charge": "+1", "above_valence_edge_in_hse06_ev": 0.39, "below_conduction_edge_in_hse06_ev": 4.24}, {"from_charge": "−1", "to_charge": "0", "above_valence_edge_in_hse06_ev": 2.89, "below_conduction_edge_in_hse06_ev": 1.74}], "u_by_charge_in_hse06_ev": {"+1": -0.74, "0": 2.29}, "states_in_hse06": [{"charge": "+2", "unpaired_electrons": 0, "carriers": "on or beside the defect", "lowest_of_the_charges_tried_at_fermi_levels": "below 2.03 eV", "formation_energy_in_r2scan_ev": 0.57, "correction_included_in_hse06_ev": 0.49, "bonds_of_the_added_S": "O at 1.71, Sr at 2.73, Sr at 2.81, Sr at 3.17 Å", "new_bonds_between_anions": ["O13–S105 at 1.71 Å"], "other_minima": [{"uncorrected_energy_over_this_in_hse06_ev": 0.19, "unpaired_electrons": 0}], "unpaired_electrons_tried_in_either_method": [0, 2], "starts": {"HSE06": 2, "r²SCAN": 16}, "largest_force_ev_per_angstrom": 0.047, "relaxed_positions_of_atoms_that_moved_over_0.15_angstrom": {"O1": [2.47, 9.73, 2.8], "O2": [3.55, 4.47, 11.1], "O3": [3.32, 5.12, 8.29], "O7": [7.0, 0.93, 0.81], "O10": [4.33, 10.6, 9.44], "O11": [4.67, 4.84, 3.22], "O12": [5.24, 3.36, 0.95], "O13": [1.89, 6.92, 10.41], "O14": [5.12, 9.43, 12.91], "O16": [0.33, 9.58, 8.51], "O18": [10.23, 1.07, 8.96], "O24": [10.36, 5.92, 11.95], "O25": [4.36, 2.52, 4.74], "O29": [6.56, 3.14, 3.07], "O32": [10.79, 3.62, 9.77], "O33": [10.29, 6.48, 5.48], "O35": [0.77, 6.7, 7.86], "O37": [3.29, 2.4, 9.6], "O42": [8.24, 3.12, 11.42], "O43": [5.76, 6.28, 1.13], "O45": [8.71, 0.95, 4.01], "O46": [5.52, 5.24, 5.79], "O47": [4.5, 7.78, 3.08], "O49": [1.05, 0.61, 10.31], "O50": [10.47, 9.64, 4.13], "O52": [4.09, 1.02, 2.4], "O56": [1.31, 7.24, 3.57], "O57": [2.68, 3.37, 2.24], "O59": [3.46, 7.99, 8.25], "O60": [3.5, 6.8, 5.22], "O62": [7.33, 8.18, 12.03], "Sr64": [3.51, 2.15, 12.04], "Sr66": [8.62, 10.05, 0.63], "Sr67": [8.93, 2.47, 1.84], "Sr68": [6.27, 10.01, 10.68], "Sr69": [3.2, 4.46, 5.76], "Sr74": [0.42, 8.81, 1.74], "Sr75": [10.81, 7.65, 10.37], "Sr78": [2.67, 0.6, 4.82], "Sr81": [3.36, 5.64, 1.37], "Sr82": [2.37, 9.63, 9.99], "Ti87": [0.14, 0.75, 0.06], "Ti89": [2.39, 6.69, 8.56], "Ti90": [4.65, 3.03, 3.03], "Ti91": [6.73, 2.23, 11.94], "Ti93": [5.96, 8.22, 1.52], "Ti95": [2.91, 8.11, 4.11], "Ti98": [9.54, 2.43, 10.14], "Ti102": [3.38, 10.58, 1.55], "Ti104": [10.7, 10.7, 9.96], "S105": [2.5, 7.67, -0.36]}}, {"charge": "+1", "unpaired_electrons": 1, "carriers": "on or beside the defect", "formation_energy_in_r2scan_ev": 1.96, "correction_included_in_hse06_ev": 0.14, "bonds_of_the_added_S": "Ti at 2.66, Sr at 2.83, Sr at 2.88, Sr at 3.23 Å", "atoms_with_most_spin": [{"atom": "S105", "spin": 0.63}, {"atom": "O14", "spin": 0.29, "from_the_added_atom_angstrom": 2.4, "bonds": "Ti at 1.89, Ti at 1.95, Sr at 2.62, Sr at 2.73 Å"}], "unpaired_electrons_tried_in_either_method": [1], "starts": {"HSE06": 1, "r²SCAN": 22}, "largest_force_ev_per_angstrom": 0.035, "relaxed_positions_of_atoms_that_moved_over_0.15_angstrom": {"O1": [2.46, 9.82, 2.89], "O4": [2.05, 11.16, 0.45], "O6": [5.69, 1.49, 10.68], "O7": [7.07, 0.98, 0.86], "O11": [4.64, 4.86, 3.2], "O12": [5.3, 3.37, 0.95], "O13": [1.74, 6.84, 10.17], "O14": [5.44, 9.75, 13.21], "O16": [0.36, 9.52, 8.52], "O18": [10.27, 1.04, 8.96], "O25": [4.32, 2.55, 4.78], "O29": [6.52, 3.13, 3.13], "O33": [10.25, 6.47, 5.42], "O35": [0.75, 6.7, 7.57], "O36": [7.26, 9.01, 2.56], "O37": [3.3, 2.39, 9.66], "O42": [8.27, 3.11, 11.4], "O43": [5.79, 6.27, 1.17], "O45": [8.7, 0.92, 3.99], "O46": [5.49, 5.24, 5.83], "O47": [4.55, 7.84, 3.16], "O49": [1.1, 0.52, 10.31], "O50": [10.49, 9.63, 4.11], "O52": [4.03, 1.09, 2.43], "O56": [1.34, 7.26, 3.55], "O57": [2.67, 3.42, 2.23], "O60": [3.49, 6.8, 5.23], "O62": [7.32, 8.17, 12.05], "Sr64": [3.54, 2.17, 12.08], "Sr66": [8.64, 10.05, 0.61], "Sr67": [8.95, 2.46, 1.84], "Sr68": [6.18, 9.94, 10.71], "Sr69": [3.15, 4.48, 5.78], "Sr73": [6.45, 11.29, 3.06], "Sr74": [0.45, 8.83, 1.75], "Sr75": [10.78, 7.61, 10.34], "Sr78": [2.66, 0.61, 4.86], "Sr81": [3.35, 5.74, 1.34], "Sr82": [2.38, 9.4, 10.09], "Ti87": [0.18, 0.77, 0.06], "Ti90": [4.63, 3.02, 3.06], "Ti91": [6.76, 2.21, 11.94], "Ti93": [6.01, 8.21, 1.56], "Ti95": [2.93, 8.13, 4.14], "Ti102": [3.36, 10.59, 1.6], "S105": [3.5, 8.36, 0.16]}}, {"charge": "0", "unpaired_electrons": 0, "lowest_of_the_charges_tried_at_fermi_levels": "above 2.03 eV and below 3.95 eV", "formation_energy_in_r2scan_ev": 2.89, "bonds_of_the_added_S": "Ti at 2.48, Sr at 2.77, Sr at 2.82, Ti at 3.08, Sr at 3.11, Sr at 3.36 Å", "other_minima": [{"uncorrected_energy_over_this_in_hse06_ev": 0.07, "unpaired_electrons": 0}], "unpaired_electrons_tried_in_either_method": [0, 2], "starts": {"HSE06": 2, "r²SCAN": 12}, "largest_force_ev_per_angstrom": 0.034, "relaxed_positions_of_atoms_that_moved_over_0.15_angstrom": {"O1": [2.51, 9.87, 2.92], "O4": [2.06, 11.22, 0.48], "O6": [5.7, 1.44, 10.71], "O10": [4.22, 10.55, 9.43], "O11": [4.6, 4.87, 3.19], "O12": [5.37, 3.46, 0.87], "O14": [5.61, 9.9, 13.34], "O19": [10.08, 7.08, 2.71], "O21": [0.49, 2.56, 0.57], "O25": [4.27, 2.58, 4.83], "O33": [10.2, 6.48, 5.39], "O36": [7.31, 9.02, 2.59], "O42": [8.3, 3.14, 11.35], "O43": [5.76, 6.32, 1.19], "O45": [8.72, 0.94, 4.01], "O46": [5.47, 5.24, 5.83], "O47": [4.6, 7.91, 3.21], "O50": [10.51, 9.65, 4.12], "O52": [4.05, 1.17, 2.42], "O56": [1.34, 7.29, 3.58], "O57": [2.65, 3.44, 2.22], "O60": [3.53, 6.86, 5.25], "O62": [7.31, 8.19, 12.07], "Sr64": [3.57, 2.18, 12.12], "Sr66": [8.61, 10.11, 0.62], "Sr68": [6.1, 9.87, 10.76], "Sr69": [3.08, 4.56, 5.72], "Sr73": [6.45, 11.34, 3.06], "Sr74": [0.5, 8.84, 1.75], "Sr78": [2.65, 0.63, 4.84], "Sr81": [3.33, 5.77, 1.3], "Sr82": [2.36, 9.28, 10.05], "Ti87": [0.24, 0.72, 0.06], "Ti88": [5.38, 6.62, 4.73], "Ti90": [4.59, 2.99, 3.1], "Ti91": [6.8, 2.24, 11.92], "Ti93": [5.99, 8.31, 1.61], "Ti95": [2.95, 8.17, 4.15], "Ti102": [3.42, 10.5, 1.56], "S105": [3.21, 8.39, 0.29]}}, {"charge": "−1", "unpaired_electrons": 1, "carriers": "on or beside the defect", "lowest_of_the_charges_tried_at_fermi_levels": "above 3.95 eV", "formation_energy_in_r2scan_ev": 5.93, "correction_included_in_hse06_ev": 0.03, "bonds_of_the_added_S": "Ti at 2.47, Sr at 2.77, Sr at 2.79, Sr at 3.16, Sr at 3.37 Å", "atoms_with_most_spin": [{"atom": "Ti102", "spin": 0.82, "from_the_added_atom_angstrom": 2.5, "bonds": "O at 1.83, O at 1.93, O at 2.00, O at 2.19, S at 2.47 Å"}], "other_minima": [{"uncorrected_energy_over_this_in_hse06_ev": -0.24, "unpaired_electrons": 1, "carriers": "some trapped elsewhere in the film"}, {"uncorrected_energy_over_this_in_hse06_ev": -0.07, "unpaired_electrons": 1, "carriers": "some trapped elsewhere in the film"}], "unpaired_electrons_tried_in_either_method": [1], "starts": {"HSE06": 4, "r²SCAN": 17}, "largest_force_ev_per_angstrom": 0.042, "relaxed_positions_of_atoms_that_moved_over_0.15_angstrom": {"O1": [2.43, 9.87, 2.94], "O4": [2.0, 11.2, 0.45], "O6": [5.73, 1.42, 10.73], "O10": [4.23, 10.53, 9.43], "O11": [4.61, 4.91, 3.2], "O12": [5.43, 3.53, 0.84], "O13": [1.44, 6.73, 9.9], "O14": [5.72, 9.91, 13.23], "O21": [0.49, 2.59, 0.58], "O25": [4.24, 2.61, 4.91], "O33": [10.2, 6.49, 5.38], "O36": [7.35, 9.04, 2.58], "O43": [5.77, 6.34, 1.21], "O45": [8.73, 0.96, 4.04], "O47": [4.62, 8.01, 3.19], "O50": [10.5, 9.65, 4.12], "O52": [4.15, 1.25, 2.5], "O56": [1.33, 7.31, 3.59], "O60": [3.52, 6.88, 5.18], "O62": [7.39, 8.15, 12.04], "Sr64": [3.6, 2.14, 12.19], "Sr68": [6.12, 9.82, 10.73], "Sr69": [3.03, 4.62, 5.72], "Sr74": [0.51, 8.86, 1.74], "Sr81": [3.34, 5.76, 1.32], "Sr82": [2.35, 9.28, 10.03], "Ti85": [11.24, 6.07, 4.05], "Ti88": [5.37, 6.63, 4.73], "Ti90": [4.58, 2.96, 3.16], "Ti91": [6.83, 2.26, 11.92], "Ti93": [6.04, 8.33, 1.59], "Ti95": [2.95, 8.25, 4.1], "Ti102": [3.48, 10.4, 1.55], "S105": [3.23, 8.33, 0.23]}}]}